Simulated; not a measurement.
{"material": "amorphous SiO₂/largely crystalline HfO₂ with an oxide layer of 75% Ga and 25% Al", "family": "dipole layers between amorphous silica and largely crystalline hafnia", "design": {"dopant": "Al", "codopant": "Ga", "share": 75}, "added_cations_1e14_per_cm2": {"Al": 1.81, "Ga": 5.44}, "method": "Learned potentials made this structure. NEP89 quenched the two films, and PET-MAD relaxed them, and then, with every mass set to 25 u, melted the middle of the stack at 5000 K, held it at 3200 K for 4.5 ps, cooled it to 1400 K in 9 ps and then to 100 K, and relaxed it. r²SCAN at 500 eV (PAW, Γ point, dipole correction) then relaxed it for up to 12 steps, towards 0.12 eV/Å. Atoms tagged 0 stayed where the potentials put them, and those tagged 2 moved as one body. The undoped stacks' and crystalline oxides' values were calculated beforehand in the DFT code, with the same PAW files. A threshold shift is the vacuum step of a blank, which is the same stack with a layer of HfO₂, less this stack's.", "check_against_measurements": "This method missed its check: for six elements, differences between mean shifts were 0.32 V off, where 0.25 was allowed and predicting no change gives 0.44. That supports a large change's direction, and not its size. The other quantities are unchecked. Measured with Al alone, in other stacks: +40 mV for each 10¹⁴/cm² (Suarez-Segovia et al., IEEE Electron Device Letters), and +0.12 V for 0.56 nm of its oxide (Zheng et al., IEEE Transactions on Electron Devices, 2022). No measured shift was compared for Ga.", "limits": "There is no silicon channel, gate metal or fixed charge, and the layer was put at the interface by hand. The potentials have no explicit long-range electrostatics. PET-MAD's energies favour large dipoles more than r²SCAN's do, so it probably exaggerates differences between layers. The slab's free faces can set its gap. The melt's height is fixed by an assumed volume for each oxide, which the added thickness mostly repeats.", "note": "This is one small glass. Its step scatters from glass to glass by 0.6 to 1.2 V, depending on the layer, so only the mean of many is a prediction. A state's shares are as the DFT code divides it among the atoms, and another division would give other shares.", "zero_of_the_shifts": "The blank only adds HfO₂ to HfO₂, which should shift nothing, yet its vacuum step lies 0.26 ± 0.05 V from that of the stack with no layer, for an unknown cause. So the zero of these shifts is unsure by about that much, and those from the blank were mostly more negative than the measured ones.", "threshold_shift_of_all_cells_V": {"mean": 0.098, "standard_error": 0.073, "cells": 128, "mean_from_the_stack_with_no_layer": 0.363}, "r2SCAN": {"vacuum_step_hafnia_less_silica_eV": -2.089, "slab_gap_eV": 4.008, "highest_filled_state_shares": {"Si": 0.0, "O": 0.95, "Hf": 0.02, "Al": 0.0, "Ga": 0.03}, "lowest_empty_state_shares": {"Si": 0.0, "O": 0.47, "Hf": 0.38, "Al": 0.03, "Ga": 0.12}, "threshold_shift_V": 0.172, "largest_force_left_eV_per_angstrom": 0.103, "dopants": {"Al": {"effective_coordination_number": 3.87, "oxygen_bond_angstrom": 1.782, "share_of_its_oxygens_on_Si": 0.14, "share_of_its_oxygens_on_Hf": 0.71}, "Ga": {"effective_coordination_number": 3.92, "oxygen_bond_angstrom": 1.864, "share_of_its_oxygens_on_Si": 0.11, "share_of_its_oxygens_on_Hf": 0.68}}, "Si_O_Si_bridges": 47, "oxygens_on_one_Si": 3, "O_O_bonds": 0}, "structure_from_the_learned_potentials": {"cell_angstrom": [10.5, 10.5, 28.0], "elements": "Si Si O O Si O Si O O O O O Si O O O Si O O O O Si O O Si O O O O O Si O O O O O O Si O O Si O O O Si O O O O O O Si O Si O O O Si O Si Si O Si Si Si Si Si O Si O Si O O O O Hf O Hf O O Hf O O Hf Hf Hf O Hf Hf O Hf O O O O O O O O Hf Hf O O O Hf Hf O Hf O O O O O Hf O O Hf Hf O O O Hf O O O O O Hf O O O Hf Hf O O O O Hf Hf Hf O O O O Al O O Ga O O O Ga O Al Ga Ga O O O O Ga Ga O O", "tags": "11101100101010010100111100111001100011101110011100100000011110100000011022212222111112112111122221212221221222112112221111211121112221221121212111111111111111111111", "positions_angstrom": [[9.616, 7.393, 11.433], [0.42, 4.884, 11.194], [9.45, 7.639, 9.813], [8.092, 8.083, 7.536], [0.259, 2.973, 8.831], [8.314, 7.407, 12.4], [3.524, 4.917, 7.561], [3.116, 3.634, 6.617], [1.813, 9.669, 10.335], [4.098, 6.416, 5.069], [2.079, 4.941, 11.51], [0.769, 2.7, 5.64], [1.009, 9.844, 11.733], [2.774, 8.664, 6.039], [2.64, 6.227, 7.202], [7.628, 1.282, 9.458], [5.498, 5.743, 5.702], [0.522, 4.388, 9.58], [1.29, 6.825, 5.114], [4.812, 10.078, 5.633], [4.108, 8.503, 10.069], [3.426, 4.679, 10.666], [0.438, 6.503, 12.006], [3.844, 0.624, 10.57], [6.309, 0.128, 5.828], [5.06, 5.32, 7.208], [5.705, 7.893, 12.095], [4.34, 5.975, 10.876], [3.263, 4.526, 9.076], [6.863, 2.955, 7.271], [2.055, 2.389, 6.596], [5.206, 2.164, 9.036], [3.132, 7.647, 12.415], [10.346, 6.828, 7.455], [1.585, 2.335, 8.155], [8.13, 5.674, 8.549], [0.664, 0.881, 12.117], [7.509, 2.084, 10.864], [6.064, 1.758, 11.514], [6.619, 6.899, 5.645], [10.208, 2.059, 11.58], [10.28, 1.946, 9.965], [6.849, 6.07, 10.757], [3.594, 10.123, 8.068], [2.75, 7.057, 5.808], [9.276, 5.424, 10.965], [7.554, 3.604, 10.29], [8.649, 1.765, 11.949], [6.418, 1.572, 5.068], [9.166, 7.465, 5.214], [4.012, 3.258, 11.165], [3.431, 10.082, 6.462], [10.021, 4.987, 5.703], [7.791, 7.989, 5.928], [2.642, 0.963, 6.098], [6.151, 4.342, 5.094], [6.517, 0.387, 7.413], [4.321, 7.521, 11.347], [10.137, 8.962, 11.799], [3.332, 9.865, 9.683], [4.742, 1.957, 10.58], [9.66, 3.036, 7.623], [7.931, 5.133, 10.076], [9.029, 7.041, 8.375], [10.364, 6.546, 5.844], [6.956, 3.012, 5.638], [6.589, 1.735, 8.298], [8.534, 3.008, 5.241], [9.867, 3.431, 6.049], [0.099, 3.531, 12.096], [6.845, 6.742, 12.24], [7.341, 9.453, 5.375], [5.966, 7.431, 22.926], [8.358, 9.18, 20.918], [3.158, 0.43, 22.873], [1.971, 6.76, 13.669], [5.637, 2.18, 21.115], [9.775, 0.426, 21.404], [5.965, 0.431, 22.926], [3.109, 9.181, 20.916], [0.403, 7.418, 16.616], [8.841, 0.804, 17.035], [9.301, 3.973, 19.169], [2.734, 2.215, 18.721], [0.159, 4.192, 17.284], [7.11, 9.18, 22.503], [5.949, 4.095, 15.694], [8.441, 2.067, 18.688], [4.524, 7.43, 21.399], [1.623, 3.892, 18.94], [3.025, 9.296, 18.844], [6.371, 5.56, 18.106], [9.508, 7.498, 19.351], [5.637, 5.68, 21.114], [3.108, 2.181, 20.917], [0.716, 0.427, 22.929], [3.108, 5.683, 20.917], [1.307, 6.123, 17.892], [8.406, 3.931, 22.878], [8.277, 5.944, 18.794], [1.862, 5.677, 22.504], [5.966, 3.931, 22.927], [0.386, 9.179, 21.116], [9.571, 8.897, 17.1], [7.111, 5.679, 22.504], [1.861, 2.178, 22.504], [7.078, 7.706, 18.901], [7.11, 2.179, 22.504], [0.716, 3.928, 22.932], [3.157, 3.93, 22.872], [1.09, 4.825, 15.578], [4.434, 9.352, 17.453], [8.358, 2.181, 20.919], [5.607, 7.628, 17.509], [6.87, 9.412, 17.016], [3.158, 7.43, 22.875], [9.774, 7.428, 21.404], [4.525, 3.931, 21.4], [4.298, 0.515, 19.324], [6.439, 1.328, 15.679], [2.356, 7.784, 15.372], [2.888, 5.486, 18.811], [0.386, 5.678, 21.117], [7.106, 0.448, 19.103], [9.415, 5.944, 17.133], [1.817, 0.456, 18.908], [0.385, 2.178, 21.119], [5.63, 0.555, 17.769], [4.263, 3.836, 19.25], [3.306, 2.798, 14.544], [0.718, 7.428, 22.929], [1.863, 9.177, 22.503], [9.774, 3.928, 21.405], [5.574, 6.931, 15.766], [8.407, 7.43, 22.878], [8.407, 0.429, 22.876], [6.578, 2.64, 17.897], [8.356, 9.248, 18.72], [4.525, 0.432, 21.401], [0.371, 0.194, 17.385], [5.636, 9.181, 21.113], [9.69, 0.42, 19.275], [8.358, 5.682, 20.919], [0.948, 2.195, 17.285], [7.196, 2.94, 16.144], [4.088, 1.892, 17.155], [8.811, 3.301, 16.726], [4.336, 1.576, 15.254], [6.469, 5.681, 13.369], [1.528, 9.301, 13.214], [4.074, 10.368, 14.852], [2.838, 4.294, 15.383], [3.675, 4.851, 17.018], [5.393, 5.572, 14.707], [10.211, 9.231, 14.14], [2.507, 9.57, 14.861], [3.599, 5.56, 14.24], [1.489, 8.837, 17.717], [0.846, 10.227, 15.465], [4.01, 7.333, 19.042], [7.822, 10.398, 15.716], [5.328, 4.124, 17.632], [0.013, 7.455, 14.593], [8.602, 9.988, 14.206]]}, "structure_after_r2SCAN": {"cell_angstrom": [10.5, 10.5, 28.0], "elements": "Si Si O O Si O Si O O O O O Si O O O Si O O O O Si O O Si O O O O O Si O O O O O O Si O O Si O O O Si O O O O O O Si O Si O O O Si O Si Si O Si Si Si Si Si O Si O Si O O O O Hf O Hf O O Hf O O Hf Hf Hf O Hf Hf O Hf O O O O O O O O Hf Hf O O O Hf Hf O Hf O O O O O Hf O O Hf Hf O O O Hf O O O O O Hf O O O Hf Hf O O O O Hf Hf Hf O O O O Al O O Ga O O O Ga O Al Ga Ga O O O O Ga Ga O O", "tags": "11101100101010010100111100111001100011101110011100100000011110100000011022212222111112112111122221212221221222112112221111211121112221221121212111111111111111111111", "positions_angstrom": [[9.621, 7.44, 11.405], [0.411, 4.914, 11.17], [9.468, 7.665, 9.794], [8.092, 8.083, 7.536], [0.264, 2.997, 8.817], [8.321, 7.492, 12.368], [3.524, 4.917, 7.561], [3.116, 3.634, 6.617], [1.793, 9.704, 10.244], [4.098, 6.416, 5.069], [2.075, 4.967, 11.499], [0.769, 2.7, 5.64], [1.024, 9.903, 11.648], [2.774, 8.664, 6.039], [2.64, 6.227, 7.202], [7.641, 1.342, 9.464], [5.498, 5.743, 5.702], [0.519, 4.417, 9.563], [1.29, 6.825, 5.114], [4.812, 10.078, 5.633], [4.086, 8.473, 10.037], [3.428, 4.677, 10.668], [0.437, 6.536, 11.954], [3.851, 0.589, 10.585], [6.309, 0.128, 5.828], [5.06, 5.32, 7.208], [5.68, 7.936, 12.084], [4.376, 5.948, 10.902], [3.264, 4.54, 9.078], [6.863, 2.955, 7.271], [2.055, 2.389, 6.596], [5.199, 2.142, 9.04], [3.101, 7.634, 12.36], [10.346, 6.828, 7.455], [1.585, 2.335, 8.155], [8.13, 5.674, 8.549], [0.653, 0.925, 12.071], [7.477, 2.128, 10.873], [6.046, 1.751, 11.524], [6.619, 6.899, 5.645], [10.191, 2.109, 11.565], [10.257, 1.993, 9.956], [6.875, 6.208, 10.681], [3.594, 10.123, 8.068], [2.75, 7.057, 5.808], [9.259, 5.436, 10.965], [7.451, 3.667, 10.348], [8.634, 1.837, 11.948], [6.418, 1.572, 5.068], [9.166, 7.465, 5.214], [3.977, 3.235, 11.151], [3.431, 10.082, 6.462], [10.021, 4.987, 5.703], [7.791, 7.989, 5.928], [2.642, 0.963, 6.098], [6.151, 4.342, 5.094], [6.517, 0.387, 7.413], [4.312, 7.51, 11.326], [10.156, 9.009, 11.766], [3.34, 9.854, 9.663], [4.728, 1.938, 10.581], [9.66, 3.036, 7.623], [7.91, 5.167, 10.078], [9.029, 7.041, 8.375], [10.364, 6.546, 5.844], [6.956, 3.012, 5.638], [6.589, 1.735, 8.298], [8.534, 3.008, 5.241], [9.867, 3.431, 6.049], [0.101, 3.569, 12.093], [6.859, 6.822, 12.181], [7.341, 9.453, 5.375], [6.002, 7.579, 22.725], [8.394, 9.328, 20.718], [3.194, 0.578, 22.672], [1.952, 6.735, 13.611], [5.673, 2.328, 20.914], [9.811, 0.575, 21.203], [6.001, 0.579, 22.725], [3.145, 9.329, 20.715], [0.405, 7.58, 16.482], [8.874, 0.977, 16.829], [9.343, 4.118, 18.977], [2.781, 2.366, 18.51], [0.21, 4.334, 17.061], [7.146, 9.328, 22.302], [5.966, 4.196, 15.542], [8.478, 2.217, 18.49], [4.56, 7.578, 21.198], [1.658, 4.03, 18.764], [3.055, 9.439, 18.651], [6.409, 5.69, 17.918], [9.559, 7.635, 19.139], [5.673, 5.828, 20.913], [3.144, 2.329, 20.716], [0.752, 0.575, 22.728], [3.144, 5.832, 20.716], [1.342, 6.218, 17.659], [8.442, 4.079, 22.677], [8.316, 6.075, 18.596], [1.897, 5.825, 22.303], [6.001, 4.079, 22.727], [0.422, 9.327, 20.915], [9.579, 9.073, 16.917], [7.147, 5.828, 22.303], [1.897, 2.326, 22.303], [7.117, 7.838, 18.713], [7.146, 2.327, 22.303], [0.752, 4.076, 22.731], [3.192, 4.078, 22.671], [1.154, 4.912, 15.322], [4.46, 9.487, 17.261], [8.394, 2.329, 20.719], [5.641, 7.77, 17.321], [6.902, 9.547, 16.828], [3.194, 7.579, 22.674], [9.81, 7.576, 21.203], [4.561, 4.079, 21.199], [4.34, 0.663, 19.129], [6.473, 1.451, 15.483], [2.367, 7.844, 15.261], [2.916, 5.617, 18.605], [0.422, 5.826, 20.916], [7.142, 0.592, 18.913], [9.447, 6.08, 16.938], [1.867, 0.613, 18.686], [0.421, 2.326, 20.918], [5.665, 0.68, 17.578], [4.316, 3.977, 19.063], [3.36, 2.829, 14.313], [0.754, 7.576, 22.728], [1.898, 9.325, 22.302], [9.81, 4.076, 21.204], [5.57, 7.037, 15.602], [8.443, 7.578, 22.678], [8.443, 0.577, 22.676], [6.621, 2.768, 17.707], [8.379, 9.39, 18.539], [4.561, 0.58, 21.2], [0.41, 0.35, 17.193], [5.672, 9.329, 20.912], [9.727, 0.567, 19.074], [8.394, 5.83, 20.718], [0.996, 2.351, 17.072], [7.239, 3.062, 15.954], [4.128, 1.999, 16.937], [8.843, 3.46, 16.538], [4.413, 1.633, 15.032], [6.535, 5.713, 13.273], [1.602, 9.386, 13.093], [4.142, 10.418, 14.666], [2.891, 4.295, 15.191], [3.672, 4.887, 16.841], [5.416, 5.655, 14.57], [10.258, 9.33, 13.974], [2.577, 9.612, 14.708], [3.65, 5.603, 14.108], [1.486, 8.965, 17.602], [0.918, 10.309, 15.322], [4.043, 7.467, 18.842], [7.865, 10.528, 15.535], [5.369, 4.249, 17.443], [0.015, 7.565, 14.475], [8.666, 10.113, 14.044]]}, "run_times": ["melt and quench of 2 cells with the learned potential PET-MAD, 64 runs (164 atoms): 2,758 to 4,999 s each on 4 vCPUs (AMD EPYC, Intel Xeon).", "r²SCAN relaxation, 128 runs (164 atoms): 114 to 558 s each on 16 vCPUs (AMD EPYC, Intel Xeon).", "HSE06 single point, 4 runs (164 atoms): 427 to 525 s each on 16 vCPUs (AMD EPYC)."]}